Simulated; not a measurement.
{"formula": "TiSnF6", "space_group": "C2/c", "property": "Seebeck coefficient against doping and temperature", "of": {"carriers": "electrons"}, "method": {"name": "Boltzmann equation at a constant relaxation time, on HSE06's bands with spin–orbit coupling, as our own script fitted them to its levels and r²SCAN's", "program": "The DFT code and BoltzTraP2 26.3.1", "known_error": "In our only tests with gaps over 1 eV in r²SCAN, on three oxides and TiCoSb, whose gaps reach 2.2 eV, it fell short of all 14 measured coefficients, typically by a third. Our checks add no k-points between the lines that a note describes, so a value can occasionally be off by several times what they show, above all where many bands cross near an edge, as in a supercell."}, "notes": ["Each mass is that of one parabolic band with as many electrons and the same conductivity or Seebeck coefficient.", "The values without an axis are for grains of all orientations side by side. In so low a symmetry the axes are the conductivity's principal ones, which are found anew at each doping and temperature.", "While one sign of carrier conducts, the coefficient depends on how the relaxation time changes with energy, and not on its length. The second set of values has scattering in proportion to the density of states, which in doped crystals missed measurements by more, nearly always falling short, and sometimes had the wrong sign.", "Doping only moves the Fermi level in the static crystal's bands, which is crude at 10²¹ per cm³. Phonon drag and polarons are left out, and whether the crystal can be so doped or so heated isn't calculated.", "The remaining notes are on the crystal's structure and ground state.", "The gap of a halide in r²SCAN is typically 25 to 35% too narrow, by our tests."], "caution": "Some of these results are doubtful; see the notes after them.", "structure": {"cell": {"a": 9.748, "b": 5.015, "c": 9.907, "beta": 103.46}, "sites": [["Ti", "4c", 0.25, 0.25, 0], ["Sn", "4e", 0, 0.2419, 0.25], ["F", "8f", 0.0925, 0.417, 0.8781], ["F", "8f", 0.1435, 0.0523, 0.4975], ["F", "8f", 0.1868, 0.3753, 0.1545]], "relaxed_in": "r²SCAN", "starting_structure": "a guess, made by putting other elements into another crystal's structure, and relaxing or resizing it with learned potentials"}, "values": {"net_doping_per_cm3": [1e+18, 1e+19, 1e+20, 1e+21], "seebeck_coefficient_microvolt_per_K": {"300 K": [-772, -574, -377, -188], "600 K": [-859, -661, -463, -267], "900 K": [-898, -700, -502, -304]}, "seebeck_coefficient_with_scattering_by_density_of_states_microvolt_per_K": {"300 K": [-695, -497, -300, -116], "600 K": [-814, -616, -418, -226], "900 K": [-869, -671, -473, -277]}, "seebeck_coefficient_by_axis_microvolt_per_K": {"best conducting": {"300 K": [-780, -582, -384, -194], "600 K": [-848, -650, -451, -254], "900 K": [-886, -687, -489, -291]}, "second": {"300 K": [-763, -565, -368, -179], "600 K": [-868, -670, -472, -277], "900 K": [-908, -710, -512, -314]}, "third": {"300 K": [-764, -566, -369, -183], "600 K": [-876, -677, -479, -286], "900 K": [-913, -715, -516, -319]}}, "conductivity_over_relaxation_time_1e18_per_ohm_m_s": {"300 K": [0.0015, 0.015, 0.14, 1.2], "600 K": [0.00074, 0.0074, 0.074, 0.69], "900 K": [0.00054, 0.0054, 0.053, 0.52]}, "conductivity_over_relaxation_time_by_axis_1e18_per_ohm_m_s": {"best conducting": {"300 K": [0.0023, 0.023, 0.22, 2.0], "600 K": [0.0011, 0.011, 0.11, 1.1], "900 K": [0.00078, 0.0078, 0.078, 0.75]}, "second": {"300 K": [0.0013, 0.013, 0.13, 1.0], "600 K": [0.00066, 0.0066, 0.066, 0.61], "900 K": [0.0005, 0.005, 0.05, 0.48]}, "third": {"300 K": [0.00079, 0.0079, 0.077, 0.63], "600 K": [0.00042, 0.0042, 0.042, 0.4], "900 K": [0.00033, 0.0033, 0.033, 0.32]}}, "fermi_level_above_the_conduction_band_bottom_eV": {"300 K": [-0.18, -0.12, -0.06, 0.01], "600 K": [-0.42, -0.3, -0.18, -0.06], "900 K": [-0.68, -0.5, -0.32, -0.14]}, "conductivity_mass_in_electron_masses": {"300 K": [19, 19, 20, 23], "600 K": [38, 38, 38, 41], "900 K": [53, 53, 53, 55]}, "seebeck_mass_in_electron_masses": {"300 K": [8.7, 8.7, 8.7, 8.7], "600 K": [8.5, 8.5, 8.5, 8.4], "900 K": [7.7, 7.7, 7.7, 7.6]}, "highest_power_factor_over_relaxation_time_1e10_W_per_m_K2_s": {"300 K": 4.3, "600 K": 4.9, "900 K": 4.8}, "doping_at_that_power_factor_per_cm3": {"300 K": 1e+21, "600 K": 1e+21, "900 K": 1e+21}, "seebeck_coefficient_at_that_power_factor_microvolt_per_K": {"300 K": -188, "600 K": -267, "900 K": -304}, "gap_of_these_bands_eV": 4.08}, "ground_state": {"method": "r²SCAN", "program": "dft", "energy_above_hull_meV_per_atom": 7, "magnetic_order": "none"}, "notes_on_the_results": {"notes": ["The electrons are so heavy that they may hop rather than move in bands, which the calculation assumes.", "The bands are r²SCAN's, corrected by a fit to HSE06's own levels at 41 k-points. Near the edges the fit misses a point that is left out of it by about 2 meV, on average.", "The bands have a gap of 4.08 eV, against a gap of 2.99 eV in r²SCAN with spin–orbit coupling.", "Within 0.3 eV of their bottom, the conduction bands have minima at Γ (one valley), at the zone-boundary point k = (0, 0, 0.5) (one valley, 0.07 eV higher), at a point near k = (0, 0.52, 0) (2 valleys, 0.12 eV higher), at Γ (one valley, 0.18 eV higher) and further off at other points. Here k is in the reciprocal axes of the conventional cell. Valleys with a barrier of under 15 meV between them count as one. Where two bands cross, the interpolation can make the crossing look like a valley.", "The sums count the calculated bands' states within 1.2 eV of the band edges, with BoltzTraP2's limit on the Fermi function's argument (fd._FD_XMAX) set to 60. For the second set, our script finds the mean squared velocity at each energy in bins of 0.005 meV, on up to eight randomly shifted k-meshes.", "BoltzTraP2 interpolated the bands from 490 k-points that symmetry leaves distinct, and misses further points near the edges by about 1 meV. The crystal's lattice planes lie up to 9.6 Å apart, so each k-point near a band edge was put on a line of 12 across the zone, at right angles to those planes. As a check, the sums were repeated with lines of half as many, and with a Fourier series that is smoother from one line to the next, each time with other random shifts. That changes the given tables of Seebeck coefficients and conductivities by 3% or less, with a coefficient's size taken as at least 86 μV/K and at most 500.", "The highest power factor is sought among the dopings of 10¹⁷ to 10²¹ per cm³ that give the coefficient the carriers' own sign, and leave the Fermi level within 0.5 eV of the gap. At 300, 600 and 900 K it is still rising at one of those limits.", "The remaining notes are on the crystal's structure and ground state.", "The crystal lies 7 meV per atom above another structure of this formula, one from our own calculations in space group P-1."]}, "run_times": {"this_property": ["r²SCAN+SOC single point with band energies, 3 runs (16 atoms, 50 k-points): from 19 s (bands at 11 k-points) to 38 s (bands at 106 k-points) on 16 vCPUs (Intel Xeon), summing to 81 s.", "Gaussian-process model of a hybrid's correction to the bands, 3 runs: 1 s each on 4 vCPUs (AMD EPYC), summing to 3 s.", "HSE06+SOC single point with band energies, 3 runs (16 atoms, 24 k-points, light settings): from 1.9 min (bands at 9 k-points) to 2.4 min (bands at 12 k-points) on 16 vCPUs (Intel Xeon), summing to 6.0 min.", "r²SCAN+SOC single point with band energies, 4 runs (16 atoms, 50 k-points): from 30 s to 83 s (both of those: bands at 94 k-points) on 16 vCPUs (Intel Xeon), summing to 4.1 min.", "BoltzTraP2, band interpolation and Boltzmann transport, 3 runs (16 atoms, 8 bands): from 23 s to 26 s (both of those: 490 irreducible k-points) on 4 vCPUs (Intel Xeon), summing to 73 s.", "BoltzTraP2, band interpolation and search for valleys (16 atoms, 8 bands, 119 irreducible k-points): 4 s on 4 vCPUs (Intel Xeon).", "Together these used 3.2 vCPU-hours."]}}